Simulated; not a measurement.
{"formula": "Y5Si4", "space_group": "P2_1/c", "property": "orbital make-up of the electronic states", "method": {"name": "r²SCAN, with Löwdin's projections of the states", "program": "our DFT code", "known_error": "In our tests on 61 crystals, our DFT code and VASP agreed within 0.05 eV on a centre and 1 point on a share nine times in ten, but another choice of orbitals often changes a share by 10 to 60% of itself, and typically moves a centre by 0.1 eV, or by 0.3 for an early metal's d and 0.7 for a metal's p."}, "notes": ["Our DFT code projects the states on free atoms' orbitals, made orthogonal by Löwdin's method, and our own script averages over energy, so counts and shares are approximate.", "A shell's centre is the mean energy of the middle 80% of its filled states, over all its element's atoms, and its marks are the means around their 10% and 90% points. Its count includes its share of the bonds, so a formally empty shell has one too.", "Energies are from the Fermi level, and states are counted down to −17 eV. A shell may have gaps between its marks, so its centre is a mean and needn't be a level. Weight in a distant band can pull a mark far out, and the centre too.", "Densities of states are of both spins, and are converged to about 5%, except beside narrow peaks and in dips. Those at the Fermi level are averaged over about 0.1 eV, so beside a steep edge they take in its tail.", "The rest of the states lies in shells that aren't named, such as most elements' outer s, or in no orbital, as between the atoms. Most metals' empty p shells aren't projected on, so their neighbours' counts and shares take in part of that weight.", "The d shell of Y is wide enough to take in part of the neighbours' states, so its weight in the filled states and at the Fermi level can be too high."], "caution": "The crystal's structure or ground state is in some doubt; see the notes after the results.", "structure": {"cell": {"a": 14.674, "b": 7.678, "c": 7.536, "beta": 94.36}, "sites": [["Y", "4e", 0.1017, 0.1791, 0.4893], ["Y", "4e", 0.1181, 0.6631, 0.6392], ["Y", "4e", 0.2461, 0.0036, 0.8241], ["Y", "4e", 0.3786, 0.6782, 0.6735], ["Y", "4e", 0.3984, 0.1841, 0.5244], ["Si", "4e", 0.0438, 0.5318, 0.2883], ["Si", "4e", 0.2522, 0.1283, 0.2108], ["Si", "4e", 0.2519, 0.6088, 0.9511], ["Si", "4e", 0.4583, 0.5265, 0.3572]], "relaxed_in": "r²SCAN", "starting_structure": "a calculated one from the Materials Project"}, "values": {"filled_shells": {"Y 4d": {"electrons_per_atom": 2.1, "centre_eV": -2.16, "lower_mark_eV": -6.4, "upper_mark_eV": -0.3}, "Si 3p": {"electrons_per_atom": 3.1, "centre_eV": -2.3, "lower_mark_eV": -4.3, "upper_mark_eV": -1.0}}, "states_at_the_fermi_level_per_eV_per_atom": 0.44, "mean_states_per_eV_per_atom_in_ranges_from_the_fermi_level": {"−1.5 to 0 eV": 0.56, "−0.3 to 0 eV": 0.61, "0 to 0.3 eV": 0.66, "0 to 1.5 eV": 0.57}, "shares_at_the_fermi_level_percent": {"Y 4d": 78, "Si 3p": 14, "the rest": 8}, "states_at_the_fermi_level_per_eV_per_atom_of_its_element": {"Y 4d": 0.62, "Si 3p": 0.14}}, "ground_state": {"method": "r²SCAN", "program": "our DFT code", "energy_above_hull_meV_per_atom": 11, "magnetic_order": "ferromagnetic"}, "notes_on_the_results": {"notes": ["Within 1.5 eV of the Fermi level the density of states, per eV and atom and averaged over about 0.1 eV, is highest (1.15) at −1.40 eV. It stays above half of that from −2.78 to −1.02 eV. Within 1.5 eV of the Fermi level it is lowest (0.16) at −0.80 eV.", "The remaining notes are on the crystal's structure and ground state.", "DFT often gives a metal weak moments that the real one lacks, so this one's may not be real."]}, "run_times": {"this_property": ["Our DFT code, r²SCAN single point with density of states (36 atoms, 75 k-points, 405-point k-mesh for the density of states, spin-polarised): 6.3 min on 16 vCPUs (AMD EPYC)."]}}